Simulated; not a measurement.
{"formula": "K2TlVTe4", "space_group": "I-42m", "property": "electric field gradients and quadrupole couplings", "method": {"name": "r²SCAN+rVV10", "program": "dft", "known_error": "In our tests on 74 crystals, 83 quadrupole couplings of various elements lay typically 10% from the measured ones, and within 25% four times in five, though small ones can be far off."}, "notes": ["The gradients are for atoms at rest. Vzz is the tensor's principal value of largest size. A coupling is the size of eQVzz/h, for the isotope's tabulated quadrupole moment Q (Stone, IAEA, INDC(NDS)-0833, 2021).", "Spin–orbit coupling is left out, which can move the gradients at and beside Tl and Te. In our tests it moved some heavy elements' by next to nothing, and Bi's in Bi₂Se₃ by over half.", "We haven't compared a gradient at Tl with measurement, so the known error doesn't cover it.", "The remaining notes are on the crystal's structure and ground state.", "Without spin–orbit coupling, a narrow gap in r²SCAN+rVV10 of a compound of Sb, Te, Hg or Tl can be too wide as well as too narrow.", "With spin–orbit coupling a gap in r²SCAN+rVV10 is usually too narrow, so it needn't be nearer the real one than the gap without."], "values": {"sites": {"K": {"Vzz_1e21_V_per_m2": -1.76, "asymmetry": 0.12, "isotope": "39K", "quadrupole_coupling_size_MHz": 2.56, "highest_NQR_line_MHz": 1.28}, "Tl": {"Vzz_1e21_V_per_m2": -9.85, "asymmetry": 0.0}, "V": {"Vzz_1e21_V_per_m2": -3.43, "asymmetry": 0.0, "Vzz_axis": "along c", "isotope": "51V", "quadrupole_coupling_size_MHz": 4.31, "highest_NQR_line_MHz": 0.923}, "Te": {"Vzz_1e21_V_per_m2": 12.6, "asymmetry": 0.5}}}, "structure": {"cell": {"a": 8.345, "c": 8.116}, "sites": [["K", "4c", 0, 0.5, 0], ["Tl", "2a", 0, 0, 0], ["V", "2b", 0, 0, 0.5], ["Te", "8i", 0.1679, 0.1679, 0.3104]], "relaxed_in": "r²SCAN+rVV10", "starting_structure": "a calculated one from the Alexandria database"}, "ground_state": {"method": "r²SCAN+rVV10", "program": "dft", "energy_above_hull_meV_per_atom": 47, "magnetic_order": "none"}, "notes_on_the_results": {"notes": ["By Löwdin's projections, V's d orbitals hold 3.80 electrons, and dxy + dx²−y² − (dxz + dyz)/2 − dz² is −0.13, with z along the axis of Vzz. These counts move charge from anions to cations, so they compare only between sites with like neighbours, and to about 0.03 electron. A positive imbalance makes Vzz more positive, but uneven p orbitals, which aren't counted, often outweigh it."]}, "run_times": {"this_property": ["r²SCAN+rVV10 single point with electric field gradients (8 atoms, 192 k-points): 33 s on 4 vCPUs (Intel Xeon).", "r²SCAN+rVV10 single point (8 atoms, 192 k-points): 39 s on 4 vCPUs (Intel Xeon).", "Together these used 4.8 vCPU-minutes."]}}